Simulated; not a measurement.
{"material": "amorphous Si₉₄Mg₆ oxynitride with 73% N", "family": "silicate glasses and oxynitrides", "design": {"base": "Si", "second": "Mg", "second_percent": 6, "third": null, "third_percent": 0, "fourth": null, "fourth_percent": 0, "nitrogen": 73}, "nominal_atomic_percent": {"Mg": 2.48, "N": 42.85, "O": 15.85, "Si": 38.82}, "method": "One cell of this glass, which learned potentials quenched from the melt and DFT then relaxed. One cell's values scatter about the glass's. Springs kept the hot anions from pairing. So fast a quench leaves more disorder than a real glass has, and the composition may really crystallise or unmix. VASP then calculated the cells in r²SCAN+rVV10 at one k-point, without spin. A learned potential proposes how the ions follow a strain or a field, and directions in which it slides are pinned. That can leave one cell's modulus a fifth too high. The moduli are Voigt's averages, an upper bound. Neighbours are counted within 1.32 times the cation's usual distance to its three nearest anions, and their means are over the cations. The mean bond length averages each kind of bond's median. The formation energy is from the elements' crystals and molecules, with no correction. The electrons' responses are plain r²SCAN's. The spectrum is of independent electrons on a finer mesh, with the empty bands raised by HSE06's shift. Tauc's line is fitted where α is 30,000 to 200,000 per cm, and no gap is given where it ends well below the cells' lowest transitions. The index is at 633 nm, from ε∞ in a finite field, with that spectrum's dispersion.", "check_against_measurements": {"summary": "Against measurements on dense films and bulk glasses of oxides and oxynitrides, this method's mean error, and its root-mean-square error in a change, were: density 1% low and 5% (45 cases); Young's modulus 18% low and 21% (29 cases); index 1% high and 3% (34 cases); dielectric constant κ 3% low and 37% (76 cases); Tauc gap 13% low and 23% (31 cases, and 1 with no value). Over amorphous materials of all sorts, they were 1% high and 2% for 50 bond lengths, and 1% high and 13% for 53 coordination numbers. No formation energy or thermal conductivity was compared.", "properties": {"density": {"bar": "met", "least_change_taken_as_resolved": "12%"}, "Young's modulus": {"bar": "missed, with an error in a change of 21% (23% among films), against a bar of 11% and 64% for predicting no change", "least_change_taken_as_resolved": "26%"}, "refractive index": {"bar": "missed, with an error in a change of 4.1% among films, against a bar of 3.5% and 19% for predicting no change", "least_change_taken_as_resolved": "7%"}, "dielectric constant κ": {"bar": "missed, with an error in a change of 37% (45% among films), against a bar of 15% and 90% for predicting no change", "least_change_taken_as_resolved": "45%"}, "Tauc gap": {"bar": "missed, with an error in a change of 23%, against a bar of 9% and 39% for predicting no change", "least_change_taken_as_resolved": "26%"}, "mean bond length": {"bar": "missed, with an error in a change of 2.7% among films, against a bar of 2% and 22% for predicting no change", "least_change_taken_as_resolved": "4%"}, "mean coordination number": {"bar": "missed, with an error in a change of 13% (15% among films), against a bar of 10% and 69% for predicting no change", "least_change_taken_as_resolved": "17%"}}}, "atoms_in_the_cell": {"Mg": 3, "N": 42, "O": 16, "Si": 38}, "density_g_per_cm3": 2.973, "youngs_modulus_gpa": 206.0, "mean_coordination": 4.073, "mean_bond_length_angstrom": 1.75, "formation_energy_ev_per_atom": -1.512, "bulk_modulus_gpa": 137.471, "shear_modulus_gpa": 82.384, "failures": [], "structure_from_the_learned_potential": {"cubic_cell_side_angstrom": 10.339, "positions_angstrom": {"Mg": [[1.886, 7.812, 6.762], [0.787, 7.054, 3.861], [5.547, 0.933, 5.116]], "N": [[6.529, 4.342, 10.163], [8.943, 0.699, 7.644], [7.602, 3.099, 1.564], [4.203, 3.443, 9.443], [2.943, 2.063, 1.594], [0.952, 7.951, 1.257], [8.482, 7.364, 1.189], [2.46, 6.796, 8.37], [9.021, 3.937, 9.354], [2.084, 10.092, 10.291], [6.793, 9.21, 9.478], [4.979, 3.302, 1.849], [2.87, 7.271, 3.354], [4.479, 6.556, 5.363], [0.113, 5.793, 10.144], [3.312, 9.431, 2.213], [3.342, 4.199, 4.18], [7.528, 1.611, 9.417], [6.163, 7.941, 6.955], [4.682, 0.682, 0.04], [6.055, 5.002, 7.565], [1.017, 9.681, 6.987], [4.131, 9.077, 8.534], [9.201, 6.177, 5.22], [9.447, 9.361, 9.946], [7.985, 6.822, 8.837], [0.817, 0.254, 2.038], [9.84, 8.606, 3.845], [6.077, 0.434, 7.126], [1.566, 3.984, 9.146], [5.23, 6.53, 9.329], [0.026, 5.841, 7.678], [1.636, 6.152, 5.454], [7.065, 7.739, 4.18], [3.517, 7.204, 0.526], [5.955, 8.349, 1.445], [0.355, 5.667, 2.531], [10.319, 0.882, 5.113], [0.228, 3.248, 1.358], [9.174, 3.643, 3.933], [5.858, 5.921, 1.909], [2.013, 9.742, 4.48]], "O": [[5.099, 2.877, 6.009], [6.879, 1.642, 3.973], [2.865, 1.464, 8.488], [1.073, 2.907, 3.703], [3.051, 3.806, 6.962], [4.743, 9.168, 4.736], [9.027, 1.182, 2.503], [0.201, 3.719, 6.117], [10.087, 1.418, 10.199], [7.465, 2.814, 6.871], [6.88, 4.63, 5.044], [6.81, 0.485, 1.591], [7.975, 5.669, 2.895], [8.763, 8.83, 6.199], [3.969, 1.853, 4.141], [2.469, 1.73, 5.983]], "Si": [[3.5, 3.002, 5.516], [0.396, 9.994, 3.721], [7.716, 3.145, 10.153], [1.651, 0.389, 5.818], [5.63, 7.716, 5.258], [5.988, 9.88, 0.602], [9.754, 10.064, 6.561], [10.12, 6.66, 1.308], [9.162, 5.607, 8.876], [2.538, 0.419, 1.521], [8.669, 7.88, 4.857], [0.205, 3.939, 10.163], [6.321, 4.308, 1.535], [0.148, 4.058, 2.84], [7.446, 1.667, 2.519], [10.193, 1.614, 1.49], [3.416, 0.138, 9.281], [5.179, 6.989, 0.81], [8.127, 8.167, 10.001], [2.618, 7.872, 1.75], [3.722, 2.964, 2.969], [8.264, 5.023, 4.318], [4.327, 2.372, 0.545], [7.341, 1.401, 7.668], [3.373, 8.929, 3.836], [6.343, 3.861, 6.334], [8.959, 0.589, 9.329], [10.256, 2.695, 4.871], [2.859, 3.107, 8.412], [0.228, 5.406, 6.057], [7.132, 7.092, 2.418], [6.468, 6.629, 7.992], [5.847, 9.333, 7.956], [1.335, 5.688, 8.786], [0.603, 9.41, 0.479], [5.322, 4.686, 9.092], [3.173, 5.921, 4.598], [3.707, 7.48, 9.171]]}}, "structure_relaxed_by_dft": {"cubic_cell_side_angstrom": 10.349, "positions_angstrom": {"Mg": [[1.781, 7.785, 6.809], [0.794, 7.053, 3.873], [5.542, 0.927, 5.126]], "N": [[6.527, 4.342, 10.173], [8.94, 0.688, 7.653], [7.597, 3.099, 1.576], [4.2, 3.454, 9.451], [2.953, 2.057, 1.606], [0.958, 7.956, 1.247], [8.502, 7.371, 1.189], [2.465, 6.796, 8.383], [9.015, 3.953, 9.375], [2.092, 10.103, 10.301], [6.803, 9.23, 9.483], [4.97, 3.322, 1.851], [2.869, 7.28, 3.368], [4.515, 6.545, 5.343], [0.124, 5.794, 10.148], [3.318, 9.431, 2.218], [3.337, 4.2, 4.186], [7.536, 1.612, 9.428], [6.167, 7.95, 6.958], [4.689, 0.687, 0.043], [6.051, 5.009, 7.568], [1.017, 9.691, 6.993], [4.141, 9.087, 8.549], [9.211, 6.19, 5.225], [9.456, 9.379, 9.963], [7.985, 6.829, 8.852], [0.818, 0.245, 2.031], [9.853, 8.609, 3.83], [6.076, 0.441, 7.133], [1.564, 3.976, 9.154], [5.235, 6.537, 9.335], [0.024, 5.865, 7.685], [1.645, 6.151, 5.47], [7.075, 7.756, 4.175], [3.528, 7.21, 0.53], [5.983, 8.36, 1.424], [0.376, 5.671, 2.53], [10.325, 0.889, 5.121], [0.233, 3.249, 1.358], [9.192, 3.655, 3.935], [5.879, 5.933, 1.902], [2.005, 9.781, 4.463]], "O": [[5.1, 2.885, 6.019], [6.893, 1.622, 3.99], [2.874, 1.468, 8.5], [1.077, 2.9, 3.703], [3.041, 3.809, 6.965], [4.738, 9.18, 4.749], [9.049, 1.182, 2.511], [0.193, 3.725, 6.125], [10.089, 1.433, 10.206], [7.467, 2.818, 6.887], [6.899, 4.634, 5.056], [6.829, 0.488, 1.597], [7.985, 5.681, 2.901], [8.779, 8.841, 6.191], [3.984, 1.854, 4.143], [2.494, 1.715, 5.996]], "Si": [[3.501, 3.006, 5.519], [0.387, 10.007, 3.715], [7.717, 3.145, 10.168], [1.65, 0.389, 5.82], [5.639, 7.731, 5.256], [6.004, 9.903, 0.598], [9.763, 10.075, 6.575], [10.14, 6.665, 1.309], [9.169, 5.617, 8.891], [2.549, 0.411, 1.524], [8.683, 7.889, 4.847], [0.197, 3.93, 10.17], [6.324, 4.311, 1.537], [0.152, 4.06, 2.837], [7.465, 1.665, 2.532], [10.216, 1.614, 1.492], [3.424, 0.138, 9.29], [5.192, 7.002, 0.811], [8.132, 8.179, 10.014], [2.621, 7.87, 1.757], [3.723, 2.969, 2.974], [8.278, 5.031, 4.323], [4.327, 2.382, 0.545], [7.343, 1.403, 7.68], [3.364, 8.943, 3.845], [6.347, 3.866, 6.342], [8.963, 0.592, 9.341], [10.265, 2.701, 4.875], [2.858, 3.111, 8.42], [0.227, 5.414, 6.066], [7.149, 7.106, 2.413], [6.472, 6.638, 7.998], [5.854, 9.346, 7.962], [1.338, 5.683, 8.797], [0.611, 9.42, 0.479], [5.327, 4.692, 9.101], [3.185, 5.925, 4.61], [3.71, 7.49, 9.18]]}}, "run_times": ["melt and quench on the learned potential PET-MAD-S 1.6 (with VASP's single points, to correct its pressure), 6 runs (99 to 102 atoms): 6,248 to 6,524 s each on 4 vCPUs (AMD EPYC).", "r²SCAN+rVV10 relaxation in VASP, 6 runs (99 to 102 atoms): 170 to 703 s each on 16 vCPUs (AMD EPYC, Intel Xeon).", "r²SCAN response to a field in VASP, 4 runs (99 to 102 atoms): 433 to 701 s each on 16 vCPUs (AMD EPYC, Intel Xeon).", "r²SCAN+rVV10 force constants in VASP, 4 runs (99 to 102 atoms): 427 to 550 s each on 16 vCPUs (AMD EPYC).", "r²SCAN+rVV10 elastic constants in VASP, 6 runs (99 to 102 atoms): 523 to 985 s each on 16 vCPUs (AMD EPYC, Intel Xeon).", "HSE06 levels in VASP, 4 runs (99 to 102 atoms): 69 to 113 s each on 16 vCPUs (AMD EPYC).", "r²SCAN optical spectrum in VASP, 4 runs (99 to 102 atoms): 324 to 597 s each on 16 vCPUs (AMD EPYC, Intel Xeon)."]}